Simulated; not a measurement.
{"formula": "CuSbOSe", "space_group": "Aem2", "property": "electric field gradients and quadrupole couplings", "method": {"name": "r²SCAN", "program": "dft", "known_error": "In our tests on 74 crystals, 83 quadrupole couplings of various elements lay typically 10% from the measured ones, and within 25% four times in five, though small ones can be far off."}, "notes": ["The gradients are for atoms at rest. Vzz is the tensor's principal value of largest size. A coupling is the size of eQVzz/h, for the isotope's tabulated quadrupole moment Q (Stone, IAEA, INDC(NDS)-0833, 2021).", "Spin–orbit coupling is left out, which can move the gradients at and beside Sb. In our tests it moved some heavy elements' by next to nothing, and Bi's in Bi₂Se₃ by over half.", "The remaining notes are on the crystal's structure and ground state.", "r²SCAN puts Cu's and Ag's filled d levels too high, so such a compound's gap is typically 0.6 to 1.1 eV too narrow, and can close."], "caution": "Some of these results are doubtful; see the notes after them.", "structure": {"cell": {"a": 8.858, "b": 5.559, "c": 5.834}, "sites": [["Cu", "4a", 0, 0, 0], ["Sb", "4c", 0.3662, 0.25, 0.1527], ["O", "4b", 0.5, 0, 0.5019], ["Se", "4c", 0.1693, 0.25, 0.7833]], "relaxed_in": "r²SCAN", "starting_structure": "a calculated one from the Open Quantum Materials Database"}, "values": {"sites": {"Cu": {"Vzz_1e21_V_per_m2": -2.91, "asymmetry": 0.89, "Vzz_axis": "at 32° to its shortest bond (to Se)", "isotope": "63Cu", "quadrupole_coupling_size_MHz": 15.5, "highest_NQR_line_MHz": 8.7}, "Sb": {"Vzz_1e21_V_per_m2": -20.8, "asymmetry": 0.23, "isotope": "121Sb", "quadrupole_coupling_size_MHz": 273, "highest_NQR_line_MHz": 81.2}, "O": {"Vzz_1e21_V_per_m2": 8.56, "asymmetry": 0.66, "isotope": "17O", "quadrupole_coupling_size_MHz": 5.3, "highest_NQR_line_MHz": 1.48}, "Se": {"Vzz_1e21_V_per_m2": 13.5, "asymmetry": 0.38}}}, "ground_state": {"method": "r²SCAN", "program": "dft", "energy_above_hull_meV_per_atom": 73, "magnetic_order": "none"}, "notes_on_the_results": {"notes": ["By Löwdin's projections, Cu's d orbitals hold 9.83 electrons, and dxy + dx²−y² − (dxz + dyz)/2 − dz² is +0.03, with z along the axis of Vzz. These counts move charge from anions to cations, so they compare only between sites with like neighbours, and to about 0.03 electron. A positive imbalance makes Vzz more positive, but uneven p orbitals, which aren't counted, often outweigh it.", "Where the asymmetry is near 1, Vzz's sign and axis say little."]}, "run_times": {"this_property": ["r²SCAN single point with electric field gradients (8 atoms, 300 k-points): 21 s on 4 vCPUs (AMD EPYC).", "r²SCAN single point (8 atoms, 300 k-points): 36 s on 4 vCPUs (AMD EPYC).", "Together these used 3.8 vCPU-minutes."]}}